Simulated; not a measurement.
{"formula": "ScI3", "space_group": "R-3", "property": "point defect", "of": {"defect": "Al on Sc's site"}, "method": {"name": "HSE06 supercell at one k-point, with the atoms held where r²SCAN+rVV10 left them after a search in PBEsol, and corrected for its size", "program": "VASP 6.6.1, with our DFT code for the band gap and the permittivities, and pydefect 0.10.1 for the correction", "known_error": "This sort of defect wasn't checked systematically, but donors' levels deeper than 0.1 eV were 0.3 eV from measured ones on average, and anion vacancies' 0.5 eV; it binds localised holes less deeply than our study in r²SCAN, by up to 2 eV in the widest gaps."}, "notes": ["Charges from +2 to −2 were calculated, in a supercell of 48 atoms whose images lie 12.9 Å apart. There, at one mean-value k-point, away from Γ, VASP relaxed 15 defect structures with PBEsol, and then, with r²SCAN+rVV10, the best at each charge that the defect held. A relaxation stops, often at its first step in the second functional, once it is predicted to gain under 4 meV more in the first or 8 meV in the second, and that gain is counted. One that runs out of steps may have up to 50 meV left. The size correction (after Kumagai and Oba) uses a static permittivity of 5.0 to 10.1 by axis.", "An electron that might trap itself beside it wasn't sought. Only the nearest neighbours are listed, so longer bonds may be left out.", "The remaining notes are on the crystal's structure and ground state.", "The gap of a halide in r²SCAN+rVV10 is typically 25 to 35% too narrow, by our tests.", "With spin–orbit coupling a gap in r²SCAN+rVV10 is usually too narrow, so it needn't be nearer the real one than the gap without."], "caution": "Some of these results are doubtful; see the notes after them.", "values": {"host_band_gap_eV": 3.04, "stable_charges": [0, -1], "transition_levels": [{"charges": "0/-1", "above_valence_band_eV": 2.94, "below_conduction_band_eV": 0.1}]}, "structure": {"cell": {"a": 7.173, "c": 20.402}, "sites": [["Sc", "6c", 0, 0, 0.1664], ["I", "18f", 0.0007, 0.3459, 0.4182]], "relaxed_in": "r²SCAN+rVV10", "starting_structure": "a calculated one from the Materials Cloud three-dimensional crystals database, as copied in the data set Massive Atomic Diversity"}, "ground_state": {"method": "r²SCAN+rVV10", "program": "our DFT code", "energy_above_hull_meV_per_atom": 0, "magnetic_order": "none"}, "notes_on_the_results": {"notes": ["VASP then ran HSE06 on three of the defect's structures and on the perfect cell, with the atoms held. Those are the states that were stable in r²SCAN or might become so, and the hybrid hasn't tested any other charge. The valence-band top is the perfect cell's highest level, moved by r²SCAN's step from its k-point to the true top, and the gap of 3.0 eV is HSE06's by our DFT code. These values leave out spin–orbit coupling, which narrows the ground state's gap by 0.35 eV.", "As the Fermi level rises through the gap, the defect's charge goes from 0 to −1. (0/−1) lies 2.94 eV above the valence-band top and 0.10 eV below the conduction-band bottom. No positive state was found to be stable in the gap (though the crossing (+1/0) lies only 0.23 eV inside the valence band).", "Counting from the valence-band top, the study from r²SCAN+rVV10's energies, in the same gap, has (+1/0) at 0.16 eV; (0/−1) at 2.67 eV. That study's energy at a charge of +1 isn't plain r²SCAN's, whose self-interaction tends to spread a carrier. The trapped hole's energy is taken from its orbital, as calculated in the same structure without that carrier.", "At a charge of 0, it has 6 I at 2.77 Å, where Sc had 6 I at 2.88 Å. At a charge of −1, with one unpaired electron and 78% of the atoms' spin on one Al and three Sc, it has 6 I at 2.82 Å, where Sc had 6 I at 2.88 Å.", "The level (0/−1) lies so near the conduction-band bottom that the charge −1 may not be stable. HSE06 often makes so wide a gap too narrow, by a few tenths of an eV or, in the widest, by over 2 eV, so levels may lie further from one edge or both than is given, and one just inside the true gap may be missed."]}, "run_times": {"this_property": ["Our DFT code, r²SCAN single point, 2 runs (8 atoms): 8 s (50 k-points) and 11 s (162 k-points) on 4 vCPUs (AMD EPYC).", "Our DFT code, r²SCAN single point with band energies, 3 runs (8 atoms, 50 k-points): from 12 s (bands at 19 k-points) to 16 s (bands at 41 k-points) on 4 vCPUs (AMD EPYC), summing to 41 s.", "Our DFT code, HSE06 single point with band energies (8 atoms, 50 k-points, bands at 3 k-points): 2.4 min on 16 vCPUs (Intel Xeon).", "Our DFT code, r²SCAN single point with band energies (8 atoms, 4×4×4 k-mesh, bands at 4 k-points): 8 s on 4 vCPUs (Intel Xeon).", "Our DFT code, r²SCAN DFPT Γ-point phonons, permittivity and Born charges with their ground state (8 atoms, 4×4×4 k-mesh, further k-points of its own for the field's response): 45 s on 16 vCPUs (Intel Xeon).", "pydefect, finite-size charge corrections, 20 runs: 2 to 4 s each on 4 vCPUs, summing to 60 s.", "Its runs, timed or not, include those on the perfect crystal, and the semilocal search for the defect's structures."]}}